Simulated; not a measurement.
{"formula": "ReGaGe", "space_group": "I4mm", "property": "band gap", "method": {"name": "HSE06, without phonons or spin–orbit coupling, but for the values that name the coupling", "program": "dft", "known_error": "In our tests on 27 semiconductors to which it gave under 1 eV, HSE06 missed the measured gap by 0.2 eV on average."}, "notes": ["HSE06's band edges were sought on its k-mesh, at points where the ground state's bands lie at or near their edges, and where its own levels pointed to a narrower gap. So a place that symmetry doesn't fix is usually taken from those bands, and is only rough.", "The change that spin–orbit coupling makes to the gap is from HSE06 made self-consistent with it.", "In our tests on 16 gaps under 4 eV, HSE06 with the coupling was 0.2 eV narrower than measured on average, and it can be 1 eV narrower in an ionic crystal.", "Coordinates of k are in the reciprocal axes of the conventional cell."], "values": {"band_gap_eV": 0.43, "gap_type": "indirect", "valence_top_at": "zone-boundary point k = (0, 0, 1)", "conduction_bottom_at": "near k = (0.17, 0, 1)", "least_direct_gap_eV": 0.89, "least_direct_gap_at": "zone-boundary point k = (0, 0, 1)", "band_gap_with_spin_orbit_eV": 0.29, "least_direct_gap_with_spin_orbit_eV": 0.47}, "structure": {"cell": {"a": 3.258, "c": 8.144}, "sites": [["Re", "2a", 0, 0, 0], ["Ga", "2a", 0, 0, 0.331], ["Ge", "2a", 0, 0, 0.6571]], "relaxed_in": "r²SCAN", "starting_structure": "a calculated one, made by putting other elements into a structure from the Materials Project or the Crystallography Open Database and relaxing it with the learned potential PET-OMat"}, "ground_state": {"method": "r²SCAN", "program": "dft", "energy_above_hull_meV_per_atom": 35, "band_gap_eV": 0.09, "band_gap_with_spin_orbit_eV": 0.0, "magnetic_order": "none"}, "run_times": {"this_property": ["HSE06 single point with band energies, 3 runs (3 atoms): from 7 s (432 k-points, bands at 4 k-points) to 10 s (432 k-points, bands at 3 k-points) on 16 vCPUs, summing to 24 s.", "HSE06+SOC single point with band energies (3 atoms, 75 k-points, bands at 2 k-points): 20 s on 16 vCPUs (Intel Xeon).", "Together these used 12 vCPU-minutes."]}}